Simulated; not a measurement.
{"formula": "TbNi12B6", "space_group": "R-3m", "property": "orbital make-up of the electronic states", "method": {"name": "r²SCAN, with Löwdin's projections of the states", "program": "our DFT code", "known_error": "In our tests on 61 crystals, our DFT code and VASP agreed within 0.05 eV on a centre and 1 point on a share nine times in ten, but another choice of orbitals often changes a share by 10 to 60% of itself, and typically moves a centre by 0.1 eV, or by 0.3 for an early metal's d and 0.7 for a metal's p."}, "notes": ["Our DFT code projects the states on free atoms' orbitals, made orthogonal by Löwdin's method, and our own script averages over energy, so counts and shares are approximate.", "A shell's centre is the mean energy of the middle 80% of its filled states, over all its element's atoms, and its marks are the means around their 10% and 90% points. Its count includes its share of the bonds, so a formally empty shell has one too.", "Energies are from the Fermi level, and states are counted down to −12 eV, or −17 for Tb 5d and B 2p. A shell may have gaps between its marks, so its centre is a mean and needn't be a level. Weight in a distant band can pull a mark far out, and the centre too.", "Densities of states are of both spins, and are converged to about 5%, except beside narrow peaks and in dips. Those at the Fermi level are averaged over about 0.1 eV, so beside a steep edge they take in its tail.", "The rest of the states lies in shells that aren't named, such as most elements' outer s, or in no orbital, as between the atoms. Most metals' empty p shells aren't projected on, so their neighbours' counts and shares take in part of that weight.", "The d shell of Tb is wide enough to take in part of the neighbours' states, so its weight in the filled states and at the Fermi level can be too high.", "The remaining notes are on the crystal's structure and ground state.", "Tb is calculated as trivalent, with its 4f electrons held in the core, so their moment and levels are left out. Its PAW file is pslibrary's, regenerated with an added f projector that was set by agreement with VASP."], "structure": {"cell": {"a": 9.418, "c": 7.313}, "sites": [["Tb", "3a", 0, 0, 0], ["Ni", "18g", 0.3694, 0, 0.5], ["Ni", "18h", 0.0889, 0.9111, 0.365], ["B", "18h", 0.1451, 0.8549, 0.6201]], "relaxed_in": "r²SCAN", "starting_structure": "a calculated one from the Materials Project"}, "values": {"filled_shells": {"Tb 5d": {"electrons_per_atom": 2.0, "centre_eV": -3.22, "lower_mark_eV": -7.8, "upper_mark_eV": -0.7}, "Ni 3d": {"electrons_per_atom": 8.8, "centre_eV": -2.53, "lower_mark_eV": -4.8, "upper_mark_eV": -0.9}, "B 2p": {"electrons_per_atom": 2.7, "centre_eV": -4.71, "lower_mark_eV": -7.2, "upper_mark_eV": -2.0}}, "states_at_the_fermi_level_per_eV_per_atom": 0.47, "mean_states_per_eV_per_atom_in_ranges_from_the_fermi_level": {"−1.5 to 0 eV": 0.96, "−0.3 to 0 eV": 0.49, "0 to 0.3 eV": 0.49, "0 to 1.5 eV": 0.4}, "shares_at_the_fermi_level_percent": {"Ni 3d": 68, "B 2p": 18, "Tb 5d": 4, "the rest": 9}, "states_at_the_fermi_level_per_eV_per_atom_of_its_element": {"Tb 5d": 0.4, "Ni 3d": 0.51, "B 2p": 0.27}}, "ground_state": {"method": "r²SCAN", "program": "our DFT code", "energy_above_hull_meV_per_atom": 0, "magnetic_order_without_4f_moments": "none"}, "notes_on_the_results": {"notes": ["Within 1.5 eV of the Fermi level the density of states, per eV and atom and averaged over about 0.1 eV, is highest (1.71) at the lower end of that range. Within 1.5 eV of the Fermi level it is lowest (0.22) at the upper end of that range."]}, "run_times": {"this_property": ["Our DFT code, r²SCAN single point with density of states (19 atoms, 7×7×7 k-mesh, 12×12×12 k-mesh for the density of states): 47 s on 16 vCPUs (AMD EPYC)."]}}